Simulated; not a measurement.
{"formula": "ZnSiN2", "space_group": "Pna2_1", "property": "point defect", "of": {"defect": "Si on Zn's site"}, "method": {"name": "HSE06 supercell at one k-point, with the atoms relaxed from where r²SCAN left them after a search in PBEsol, and corrected for its size, with r²SCAN's changes of energy in a larger supercell of 160 atoms", "program": "VASP 6.6.1, with our DFT code for the band gap and the permittivities, and pydefect 0.10.1 for the correction", "known_error": "This sort of defect wasn't checked systematically, but donors' levels deeper than 0.1 eV were 0.3 eV from measured ones on average, and anion vacancies' 0.5 eV; those tests had no larger supercell and no relaxation in the hybrid."}, "notes": ["Charges from +2 to 0 were calculated, in a supercell of 64 atoms whose images lie 9.6 Å apart. There, at one mean-value k-point, away from Γ, VASP relaxed 16 defect structures with PBEsol, and then, with r²SCAN, the best at each charge that the defect held. A relaxation stops, often at its first step in the second functional, once it is predicted to gain under 4 meV more in the first or 8 meV in the second, and that gain is counted. One that runs out of steps may have up to 50 meV left. The size correction (after Kumagai and Oba) uses a static permittivity of 9.0 to 9.8 by axis.", "VASP then relaxed the perfect cell and four of the defect's structures in HSE06, on the same lattice. The perfect cell's atoms moved by up to 0.01 Å, which gained 0.01 eV, and the defect's structures were given the same moves beforehand. The valence-band top is the perfect cell's highest level, moved by r²SCAN's step from its k-point to the true top. The gap of 4.83 eV is HSE06's by our DFT code on r²SCAN's structure, less the 0.02 eV by which relaxing narrowed it at the cell's k-point.", "Only the nearest neighbours are listed, so longer bonds may be left out.", "The remaining notes are on the crystal's structure and ground state.", "The gap in r²SCAN is typically 20 to 30% too narrow, by our tests."], "caution": "Some of these results are doubtful; see the notes after them.", "values": {"host_band_gap_eV": 4.83, "stable_charges": [2, 0], "further_charges_may_be_stable": true, "transition_levels": [{"charges": "+2/0", "above_valence_band_eV": 4.14, "below_conduction_band_eV": 0.69}]}, "structure": {"cell": {"a": 5.235, "b": 6.254, "c": 5.022}, "sites": [["Zn", "4a", 0.0836, 0.1245, 0], ["Si", "4a", 0.0727, 0.6251, 0.001], ["N", "4a", 0.0555, 0.5988, 0.3469], ["N", "4a", 0.1077, 0.1519, 0.4055]], "relaxed_in": "r²SCAN", "starting_structure": "a calculated one from the Materials Project"}, "ground_state": {"method": "r²SCAN", "program": "our DFT code", "energy_above_hull_meV_per_atom": 0, "magnetic_order": "none"}, "notes_on_the_results": {"notes": ["With r²SCAN, VASP also relaxed the states that are stable or nearly so in a larger supercell, of 160 atoms whose images lie 12.5 Å apart, and corrected them likewise. That changed their energies by −0.01 eV at +2, 0.00 eV at +1 and +0.01 eV at 0. HSE06 wasn't run in that cell, and its energies at those charges are given the same changes.", "As the Fermi level rises through the gap, the defect's charge goes from +2 to 0. (+2/0) lies 4.14 eV above the valence-band top and 0.69 eV below the conduction-band bottom. It takes more than one electron at once (negative U), and there the charge +1 lies 0.17 eV higher. No negative state was found to be stable in the gap.", "Counting from the valence-band top, the study from r²SCAN's energies, in HSE06's gap of 4.85 eV on r²SCAN's structure, has (+2/+1) at 4.07 eV; (+1/0) at 4.25 eV. That study's energy at a charge of +1 isn't plain r²SCAN's, whose self-interaction tends to spread a carrier. The trapped electron's energy is taken from its orbital, as calculated in the same structure without that carrier. Not all of that study's levels are settled.", "At a charge of +2, it has 4 N at 1.79 to 1.82 Å, where Zn had 4 N at 2.03 to 2.06 Å. At a charge of 0, it has 3 N at 1.76 to 1.88 Å, where Zn had 4 N at 2.03 to 2.06 Å (of which 1 N is now 3.00 Å away), and lies 0.9 Å off the site.", "The defect's own relaxation in HSE06 gained 0.01 eV at +2, 0.01 eV at +1 and 0.01 eV at 0. With self-interaction taken out, the study in r²SCAN traps an electron 0.78 eV from the conduction-band bottom, at a charge of +1. Methods can differ by half an eV or more on such a carrier, even on one structure.", "The following capture's numbers are only for information, and aren't settled, since one of its two states isn't counted as stable. At a charge of 0 the defect can capture a hole from the valence-band top, which frees 3.97 eV. The atoms then move, by 6.4 amu^½ Å in mass-weighted distance, and give 1.69 eV to phonons, so the emission peaks at 2.28 eV. Of that relaxation, 0.18 eV is the correction for the cell's size, mostly for the ions' polarisation beyond it. The motion and its forces are only those within the cell. By the forces that set off that motion, the phonons' mean energy is 53 meV, and so the Huang–Rhys factor is 32. That makes the band 0.71 eV wide at half its height in the cold, and 0.80 eV at 300 K. The two states' parabolas cross 0.77 eV up, which is the classical barrier to capture without light. Any error in HSE06's gap passes into these energies. This capture is at the level (+1/0), 3.97 eV above the valence-band top and 0.86 eV below the conduction-band bottom. That isn't among the levels above, since the state at a charge of +1 misses being stable by 0.17 eV where it comes nearest. In that state, with one unpaired electron and 52% of the atoms' spin on one Si and one N, it has 4 N at 1.87 to 1.92 Å, where Zn had 4 N at 2.03 to 2.06 Å.", "No run was made at a negative charge, since the search stops where PBEsol shows no level of the defect's own for more electrons, so such a state isn't ruled out.", "HSE06 often makes so wide a gap too narrow, by a few tenths of an eV or, in the widest, by over 2 eV, so levels may lie further from one edge or both than is given, and one just inside the true gap may be missed."]}, "run_times": {"this_property": ["Our DFT code, r²SCAN single point (16 atoms, 72 k-points): 8 s on 4 vCPUs (Intel Xeon 6975P-C).", "Our DFT code, HSE06 single point with band energies (16 atoms, 36 k-points, bands at 8 k-points): 66 s on 16 vCPUs (AMD EPYC).", "Our DFT code, r²SCAN single point with band energies (16 atoms, 108 k-points, bands at 4 k-points): 10 s on 4 vCPUs (AMD EPYC).", "Our DFT code, r²SCAN DFPT Γ-point phonons, permittivity and Born charges with their ground state (16 atoms, 72 k-points, further k-points of its own for the field's response): 4 s on one H100 GPU.", "pydefect, finite-size charge corrections, 23 runs: 2 to 3 s each on 4 vCPUs, summing to 53 s.", "Its runs, timed or not, include those on the perfect crystal, and the semilocal search for the defect's structures."]}}